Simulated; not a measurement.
{"subject": "A step of wet etching: the Ge–Si bond of GeH₂(SiH₃)–SiH₃, attacked in water by HO₂⁻, as an oxidant, with 3 further water molecules", "context": "The cluster is a free molecule that stands for one site of SiGe, with no lattice to hold it. The etchant is met in the SC-1 clean. Clusters and etchants are crossed systematically, so this needn't be a workable etch, and one step's rate isn't a film's etch rate.", "cluster_smiles": "[SiH3][GeH2:1][SiH3:2]", "etchant_smiles": "[O-:3][OH:4]", "numbered_atoms": "1 is the centre, 2 leaves it, and 3 or an atom like it attacks, and parts from 4. Protons on N, O, S and halogens are free to move, so the names are of the starting forms.", "total_charge": -1, "method": {"search": "A learned potential (OrbMol-v2), with a correction for the solvent that we fitted to DFT, searched at random for the complexes, intermediates and saddles, with protons passing directly or by way of the other molecules. It kept only paths on which the named etchant breaks the named bond, though a water may bind the centre too, and which leave the cluster's other bonds whole. So an attack by another of the molecules, on another bond or on a capping group may be faster. Most of that search ran on a quicker network that we taught to copy the potential, which then refined the lowest. All structures are closed shells, so no path by way of radicals, or of the solid's own electrons and holes, was searched.", "structures_and_vibrations": "B3LYP-D4 in PySCF, in a C-PCM continuum of water with SMD's radii (but at least 2 Å for metals), then converged the lowest candidates, followed each saddle downhill to both its ends by relaxations in short steps, and gave the vibrations, by differences of its forces. Its basis is def2-SVP on H to F, and def2-TZVP on heavier atoms without the main groups' f functions, with diffuse functions on N, chalcogens and halogens. Every structure, vibration and energy here is from DFT or beyond. ", "energies": "Final energies are single points by PySCF, in the def2-TZVPD basis with density fitting, in SMD's continuum of water at 25 °C, with SMD18's radii for Br and I and at least 2 Å for each metal. Elements past Kr have def2's scalar-relativistic core potentials, and there is no other relativity, no spin–orbit coupling and no counterpoise correction. The second continuum is C-PCM, with 1.2 times the van der Waals radii (1.32 Å for H, and at least 2.4 Å for metals) and no surface tensions. The values in a vacuum are on the same structures. There most ions with two or more negative charges don't bind their last electrons, which only the basis holds in. CCSD(T) is a composite estimate of its basis limit in a vacuum, with ωB97M-V's solvation energy added: Hartree–Fock in quadruple zeta, MP2's correlation extrapolated from triple and quadruple zeta (both by PySCF), and Psi4's DLPNO-CCSD(T) less its local MP2 in triple zeta, with its normal cut-offs, but for a tight one on pairs and looser ones on triples. The bases are jun-cc-pV(n+d)Z for H, B to F and Al to Cl, cc-pwCVnZ for the d block, and aug-cc-pwCVnZ less its highest diffuse shell for the heavier p block, with core potentials from Cu on. The d block's outer cores and the heavier p block's d shells are correlated, and other cores are frozen. On 14 small reactions of ours, the local approximation was 0.014 eV (0.6% of their mean size) from canonical CCSD(T) on average, and at most 0.04 eV (3%), and bound every complex a little too weakly.", "charges_and_bond_orders": "Charges, Wiberg's bond orders (both in intrinsic atomic orbitals) and frontier levels are ωB97M-V's in SMD. Atoms are numbered by their lines in that point's own structure, and angles are in degrees.", "free_energies": "A free energy adds to each method's energy the zero-point and thermal terms of a rigid rotor and harmonic oscillator, with Grimme's free-rotor entropy for soft modes, at 1 mol/L. Each state is the lowest arrangement that was found for it, with no symmetry number or entropy of conformers, so values are for one bond. Changes of conformer and of hydrogen bonds, the moves of protons away from an intermediate's centre or within the reactants' and products' complexes, and a metal's uptake of water are all taken to be fast.", "barriers_and_rates": "The barrier is the largest rise in free energy along the path, from the separate reactants, their complex, or any intermediate that is reached before that rise's top. B3LYP-D4, with estimated thermal terms, judges which minima off the path are so reached. But where such a minimum seemed deep enough to raise the barrier, and its way in lay within about 30 kJ/mol of that top, ωB97M-V at 25 °C settles it for all methods. Every method's barrier is along the path that is lowest by ωB97M-V, which needn't be its own lowest. Rates are Eyring's, with no tunnelling or recrossing. The continuum is that of pure water at 25 °C at every temperature, which is a rough stand-in for a hot or concentrated bath, and its own entropy is counted in the energy. Bringing molecules together costs a gas's entropy here, so a barrier from the separate reactants probably grows too fast with temperature, by roughly 15 kJ/mol in 100 K, and these rates give no reliable activation energy."}, "known_errors": "These calculations missed their check against measurements, in every method. On 31 measured rates of molecules in water, ωB97M-V's barriers are 13 kJ/mol (17%) off on average, which is over a hundredfold in rate. It orders 49 of 53 clearly different pairs of molecules' rates rightly, but its differences are about as far off as the measured ones are large. Against 19 etch rates of Si, Ge and their compounds, each taken as one site's barrier, it's 27 kJ/mol (30%) off, and orders only 16 of 21 clear pairs rightly, so it doesn't predict selectivities. Its 22 activation energies are 30 kJ/mol (51%) too low on average. No molecule tested an oxidation, fluoride's attack on Si, or any bond of Si or Ge but Si–O, and nothing tested HfO₂, ZrO₂, a low-k film or any III–V compound but AlN. For bonds of Ge, ωB97M-V rightly makes SiGe slower than Si in TMAH, but with a barrier 40 kJ/mol (46%) too high. That of Ge in H₂O₂ is 57 (83%) too high, which wrongly makes it slower than Si there, though it really etches far faster. In our oxidations by peroxides, ωB97M-V is on average 14 kJ/mol (about 12% of the barrier) above CCSD(T) at 100 highest saddles whose O–O is over 1.7 Å, by up to 49, but on average level with it at 292 shorter ones. So a barrier with a long O–O is probably too high, and its choice between two mechanisms with unlike O–O lengths is unreliable. The products' complex is the lowest oxidised form that was found, which may lie further steps beyond the last saddle. In our own tests, three new searches in place of the one, with an earlier and less thorough way of following them up, moved 102 barriers by 4 kJ/mol (6%) on average, 13 of them by over 10, and by at most 26. Converging and vibrating the structures again in a triple-zeta basis on every atom moved 21 smaller cases' barriers by 1.2 kJ/mol (1.4%) on average, and by at most 4. The forces leave out the grid's response. Adding it, on a finer grid, moved 34 structures' free energies by 0.3 kJ/mol on average (0.4% of a typical barrier), and by at most 3.", "separate_reactants": {"about": "The zero of every level is the cluster alone at 1 mol/L, and the etchant together with its waters at 1 mol/L, each in the continuum. The etchant's waters are arranged as in a further search, for forms with fewer hydrogen bonds, whose softer vibrations lower the free energy. ", "cluster": {"centre": "Ge2", "centre's_charge": 0.05, "centre's_neighbours": [{"atoms": "Ge2–Si3", "group": "SiH₃, which leaves", "length_ang": 2.391, "bond_order": 1.0, "charge": 0.44}, {"atoms": "Ge2–Si1", "group": "SiH₃", "length_ang": 2.391, "bond_order": 1.0, "charge": 0.44, "angle_from_the_leaving_atom": 111}, {"atoms": "Ge2–H7", "group": "H", "length_ang": 1.545, "bond_order": 0.97, "charge": -0.07, "angle_from_the_leaving_atom": 109}, {"atoms": "Ge2–H8", "group": "H", "length_ang": 1.545, "bond_order": 0.97, "charge": -0.07, "angle_from_the_leaving_atom": 109}], "highest_filled_eV": -9.633, "lowest_empty_eV": 1.108}, "etchant_with_its_waters": {"molecules": "HO₂⁻ + 3 H₂O", "highest_filled_eV": -8.871, "imaginary_modes_counted_as_real_per_cm": ["54i"]}}, "mechanism": "oxidation in several steps", "lowest_path_found": [{"point": "the reactants' complex", "molecules": "GeSi₂H₈ + HO₂⁻ + 3 H₂O", "free_energy_at_25_C_kJ_per_mol": {"ωB97M-V": 28.5, "PBE0-D3(BJ)": 29.4, "r²SCAN-D4": 28.3, "LC-ωPBE-D3(BJ)": 30.0, "CCSD(T)": 30.1, "ωB97M-V in C-PCM": 37.9}, "energy_without_thermal_terms_by_ωB97M-V_kJ_per_mol": -24.2, "centre": "Ge2", "centre's_charge": 0.04, "centre's_neighbours": [{"atoms": "Ge2–Si3", "group": "SiH₃, which leaves", "length_ang": 2.392, "bond_order": 1.0, "charge": 0.44}, {"atoms": "Ge2–Si1", "group": "SiH₃", "length_ang": 2.391, "bond_order": 1.0, "charge": 0.44, "angle_from_the_leaving_atom": 115}, {"atoms": "Ge2–H12", "group": "H", "length_ang": 1.547, "bond_order": 0.97, "charge": -0.07, "angle_from_the_leaving_atom": 109}, {"atoms": "Ge2–H13", "group": "H", "length_ang": 1.547, "bond_order": 0.97, "charge": -0.07, "angle_from_the_leaving_atom": 108}]}, {"point": "saddle 1", "what": "Between the two ends of its descents, Si3–O4 forms.", "unstable_mode_per_cm": "43i", "that_mode_mostly_changes": ["Si3–O4"], "free_energy_at_25_C_kJ_per_mol": {"ωB97M-V": 47.5, "PBE0-D3(BJ)": 49.0, "r²SCAN-D4": 46.1, "LC-ωPBE-D3(BJ)": 53.6, "CCSD(T)": 52.4, "ωB97M-V in C-PCM": 44.6}, "energy_without_thermal_terms_by_ωB97M-V_kJ_per_mol": -24.5, "centre": "Ge2", "centre's_charge": 0.05, "centre's_neighbours": [{"atoms": "Ge2–Si3", "group": "SiH₃, which leaves", "length_ang": 2.384, "bond_order": 0.99, "charge": 0.47}, {"atoms": "Ge2–Si1", "group": "SiH₃", "length_ang": 2.39, "bond_order": 1.0, "charge": 0.44, "angle_from_the_leaving_atom": 111}, {"atoms": "Ge2–H12", "group": "H", "length_ang": 1.548, "bond_order": 0.95, "charge": -0.09, "angle_from_the_leaving_atom": 113}, {"atoms": "Ge2–H13", "group": "H", "length_ang": 1.551, "bond_order": 0.95, "charge": -0.09, "angle_from_the_leaving_atom": 111}], "other_changing_bonds": [{"atoms": "Si3–O4", "length_ang": 2.522, "bond_order": 0.11}]}, {"point": "intermediate 1", "what": "an intermediate with the bond whole", "molecules": "GeSi₂H₉O₂⁻ + 3 H₂O", "free_energy_at_25_C_kJ_per_mol": {"ωB97M-V": 26.2, "PBE0-D3(BJ)": 26.4, "r²SCAN-D4": 22.7, "LC-ωPBE-D3(BJ)": 41.0, "CCSD(T)": 28.2, "ωB97M-V in C-PCM": 14.1}, "energy_without_thermal_terms_by_ωB97M-V_kJ_per_mol": -42.2, "centre": "Ge2", "centre's_charge": -0.14, "centre's_neighbours": [{"atoms": "Ge2–Si3", "group": "SiH₃(O), which leaves", "length_ang": 2.595, "bond_order": 0.68, "charge": 0.73}, {"atoms": "Ge2–Si1", "group": "SiH₃", "length_ang": 2.41, "bond_order": 1.01, "charge": 0.37, "angle_from_the_leaving_atom": 116}, {"atoms": "Ge2–H12", "group": "H", "length_ang": 1.576, "bond_order": 0.95, "charge": -0.12, "angle_from_the_leaving_atom": 118}, {"atoms": "Ge2–H13", "group": "H", "length_ang": 1.577, "bond_order": 0.95, "charge": -0.13, "angle_from_the_leaving_atom": 118}]}, {"point": "saddle 2", "what": "Between the two ends of its descents, Ge2–O4 forms, Ge2–Si3 breaks and O4–O5 breaks.", "unstable_mode_per_cm": "388i", "that_mode_mostly_changes": ["O4–O5", "Ge2–O4"], "free_energy_at_25_C_kJ_per_mol": {"ωB97M-V": 57.6, "PBE0-D3(BJ)": 50.1, "r²SCAN-D4": 26.1, "LC-ωPBE-D3(BJ)": 84.0, "CCSD(T)": 47.8, "ωB97M-V in C-PCM": 50.2}, "energy_without_thermal_terms_by_ωB97M-V_kJ_per_mol": -8.4, "centre": "Ge2", "centre's_charge": -0.09, "centre's_neighbours": [{"atoms": "Ge2–Si3", "group": "SiH₃(O), which leaves", "length_ang": 2.594, "bond_order": 0.57, "charge": 0.77}, {"atoms": "Ge2–Si1", "group": "SiH₃", "length_ang": 2.398, "bond_order": 1.01, "charge": 0.39, "angle_from_the_leaving_atom": 118}, {"atoms": "Ge2–O4", "group": "O(O)(Si)", "length_ang": 2.68, "bond_order": 0.14, "charge": -0.56, "hydrogen_bonds_accepted": 1, "angle_from_the_leaving_atom": 39}, {"atoms": "Ge2–H12", "group": "H", "length_ang": 1.564, "bond_order": 0.95, "charge": -0.11, "angle_from_the_leaving_atom": 121}, {"atoms": "Ge2–H13", "group": "H", "length_ang": 1.57, "bond_order": 0.94, "charge": -0.11, "angle_from_the_leaving_atom": 104}], "other_changing_bonds": [{"atoms": "O4–O5", "length_ang": 1.595, "bond_order": 0.85}], "other_imaginary_modes_counted_as_real_per_cm": ["24i"]}, {"point": "the products' complex", "molecules": "GeSiH₆O + SiH₃O⁻ + 3 H₂O", "free_energy_at_25_C_kJ_per_mol": {"ωB97M-V": -404.2, "PBE0-D3(BJ)": -387.0, "r²SCAN-D4": -400.1, "LC-ωPBE-D3(BJ)": -396.3, "CCSD(T)": -407.9, "ωB97M-V in C-PCM": -406.3}, "energy_without_thermal_terms_by_ωB97M-V_kJ_per_mol": -473.6, "centre": "Ge2", "centre's_charge": 0.65, "centre's_neighbours": [{"atoms": "Ge2–Si3", "group": "SiH₃(O), which leaves", "length_ang": 4.3, "bond_order": 0, "charge": 1.0}, {"atoms": "Ge2–Si1", "group": "SiH₃", "length_ang": 2.396, "bond_order": 0.97, "charge": 0.4}, {"atoms": "Ge2–O5", "group": "OH", "length_ang": 1.823, "bond_order": 0.76, "charge": -0.88, "hydrogen_bonds_accepted": 1}, {"atoms": "Ge2–H12", "group": "H", "length_ang": 1.541, "bond_order": 0.95, "charge": -0.09}, {"atoms": "Ge2–H13", "group": "H", "length_ang": 1.546, "bond_order": 0.93, "charge": -0.11}]}], "barrier": {"at_25_C_kJ_per_mol": {"ωB97M-V": 57.6, "PBE0-D3(BJ)": 50.1, "r²SCAN-D4": 46.1, "LC-ωPBE-D3(BJ)": 84.0, "CCSD(T)": 52.4, "ωB97M-V in C-PCM": 50.2}, "range_over_the_methods_kJ_per_mol": 37.9, "that_range_as_percent_of_ωB97M-V's_barrier": 66, "by_ωB97M-V_it_runs": "from the separate reactants to saddle 2", "its_parts_by_ωB97M-V_kJ_per_mol": {"energy_in_a_vacuum": -85.7, "the_continuum": 77.3, "zero_point_energy": 8.4, "thermal_enthalpy": -2.6, "minus_T_times_entropy": 60.1}, "the_same_rise_by_the_structures'_B3LYP-D4_kJ_per_mol": 65.7}, "rates": [{"celsius": 25, "barrier_by_ωB97M-V_kJ_per_mol": 57.6, "log10_of_the_rate_per_second_with_1_mol_per_L_of_etchant": {"ωB97M-V": 2.7, "PBE0-D3(BJ)": 4.0, "r²SCAN-D4": 4.7, "LC-ωPBE-D3(BJ)": -1.9, "CCSD(T)": 3.6, "ωB97M-V in C-PCM": 4.0}, "log10_of_the_dilute_rate_constant_from_the_separate_reactants_by_ωB97M-V_L_per_mol_s": 2.7}, {"celsius": 80, "barrier_by_ωB97M-V_kJ_per_mol": 68.3, "log10_of_the_rate_per_second_with_1_mol_per_L_of_etchant": {"ωB97M-V": 2.8, "PBE0-D3(BJ)": 3.9, "r²SCAN-D4": 4.4, "LC-ωPBE-D3(BJ)": -1.1, "CCSD(T)": 3.4, "ωB97M-V in C-PCM": 3.9}}], "other_minima": [{"point": "intermediate 2", "what": "an intermediate with the bond broken and nothing in its place", "molecules": "SiH₄O₂ + GeSiH₅⁻ + 3 H₂O", "free_energy_at_25_C_kJ_per_mol": {"ωB97M-V": 30.2, "PBE0-D3(BJ)": 38.8, "r²SCAN-D4": 33.6, "LC-ωPBE-D3(BJ)": 59.3, "CCSD(T)": 34.1, "ωB97M-V in C-PCM": 19.5}, "energy_without_thermal_terms_by_ωB97M-V_kJ_per_mol": -40.6, "centre": "Ge2", "centre's_charge": -0.45, "centre's_neighbours": [{"atoms": "Ge2–Si3", "group": "SiH₃(O), which leaves", "length_ang": 4.369, "bond_order": 0, "charge": 1.01}, {"atoms": "Ge2–Si1", "group": "SiH₃", "length_ang": 2.435, "bond_order": 1.04, "charge": 0.35, "angle_from_the_leaving_atom": 75}, {"atoms": "Ge2–H12", "group": "H", "length_ang": 1.61, "bond_order": 0.92, "charge": -0.16, "angle_from_the_leaving_atom": 88}, {"atoms": "Ge2–H13", "group": "H", "length_ang": 1.602, "bond_order": 0.95, "charge": -0.14, "angle_from_the_leaving_atom": 168}]}], "net_reaction": {"about": "That bond's reaction with the neutral reagent, between separate molecules in the continuum with no explicit water, each at 1 mol/L but for water, which is pure. The path's own products may differ from these, as by taking up water. Against eight measured equilibria, ωB97M-V's net reactions are 28 kJ/mol (109%) too favourable for the four in which HF replaces a borate's OH, and 6 (47%) off on average for the rest.", "smiles": "OO + [SiH3][GeH2][SiH3] >> O + [SiH3][O][GeH2][SiH3]", "free_energy_at_25_C_kJ_per_mol": {"ωB97M-V": -418.4, "PBE0-D3(BJ)": -397.1, "r²SCAN-D4": -407.7, "LC-ωPBE-D3(BJ)": -411.7, "CCSD(T)": -424.4, "ωB97M-V in C-PCM": -416.4}, "energy_without_thermal_terms_by_ωB97M-V_kJ_per_mol": -433.1}, "other_saddles_or_held_points": {"about": "These are the structures' own B3LYP-D4 energies, with no thermal terms, above the reactants' complex. None is on the paths above.", "list": [{"between": ["intermediate 2", "intermediate 1"], "is_a_saddle": false, "energy_kJ_per_mol": 11.5, "changing_bonds_ang": ["Ge–Si 3.91"]}, {"between": ["the products' complex", "intermediate 2"], "is_a_saddle": true, "energy_kJ_per_mol": 25.8, "changing_bonds_ang": ["Ge–O 2.88", "O–O 1.61"]}]}, "starts_in_the_search": 8495, "series": ["Ge–SiH₃, with H or SiH₃ on the centre, in which what changes is the number of SiH₃ groups on the centre", "Ge(SiH₃)–SiH₃, with H or OH on the centre, in which what changes is the number of OH groups on the centre", "Ge(SiH₃)–SiH₃, with H or F on the centre, in which what changes is the number of F groups on the centre", "MH₂ with two M′H₃ groups, one of which leaves, in which what changes is the elements M and M′", "GeH₂(SiH₃)–SiH₃ with each etchant"], "structures_ang": {"the separate cluster": ["Si -1.481 -1.152 -0.720", "Ge -0.502 0.791 0.270", "Si 1.864 0.550 0.514", "H -1.223 -2.344 0.131", "H -2.951 -0.991 -0.875", "H -0.888 -1.396 -2.061", "H -0.806 2.025 -0.609", "H -1.141 1.042 1.655", "H 2.465 1.764 1.126", "H 2.170 -0.618 1.382", "H 2.494 0.328 -0.813"], "the reactants' complex": ["Si 1.302 -2.026 0.712", "Ge 2.107 0.090 1.481", "Si 0.404 1.695 1.971", "O -1.060 0.303 -1.223", "O -1.829 1.531 -1.429", "O -2.401 -0.934 0.668", "O 1.292 0.886 -2.250", "O -1.888 -1.267 -3.174", "H 2.447 -2.966 0.574", "H 0.351 -2.594 1.701", "H 0.625 -1.915 -0.602", "H 3.080 0.687 0.438", "H 2.930 -0.153 2.768", "H 0.907 2.693 2.952", "H -0.014 2.425 0.746", "H -0.790 1.031 2.556", "H -1.470 2.124 -0.746", "H -1.861 -0.449 -0.034", "H -2.125 -0.544 1.509", "H 1.892 1.044 -1.508", "H 0.407 0.656 -1.825", "H -1.589 -0.663 -2.425", "H -2.718 -1.654 -2.860"], "saddle 1": ["Si 0.669 -2.438 1.959", "Ge 1.308 -2.141 -0.325", "Si -0.533 -1.366 -1.625", "O 0.305 0.818 -0.681", "O 1.505 1.329 -1.336", "O -1.574 2.396 -1.558", "O -1.799 3.361 1.074", "O 0.414 1.766 1.735", "H 1.798 -2.934 2.791", "H 0.191 -1.159 2.547", "H -0.440 -3.426 2.051", "H 2.521 -1.180 -0.375", "H 1.832 -3.506 -0.842", "H -1.644 -0.791 -0.827", "H -0.190 -0.605 -2.850", "H -1.134 -2.639 -2.167", "H 2.159 0.630 -1.159", "H -0.846 1.754 -1.257", "H -2.302 1.831 -1.855", "H -1.832 3.085 0.130", "H -1.048 2.833 1.427", "H 0.397 1.351 0.805", "H 0.244 1.029 2.340"], "intermediate 1": ["Si 2.893 0.388 -2.985", "Ge 0.591 -0.274 -3.259", "Si -0.748 -0.696 -1.076", "O -1.556 -1.126 0.523", "O -2.724 -0.301 0.792", "O -0.233 -1.597 2.798", "O -1.637 1.941 1.891", "O -0.174 0.866 3.931", "H 3.006 1.642 -2.180", "H 3.672 -0.643 -2.234", "H 3.667 0.644 -4.239", "H 0.069 0.852 -4.230", "H 0.744 -1.470 -4.274", "H -0.506 0.721 -0.685", "H -1.976 -0.967 -1.874", "H 0.213 -1.784 -0.725", "H -2.330 0.516 1.201", "H -0.757 -2.242 3.295", "H -0.739 -1.444 1.951", "H -1.060 1.622 2.632", "H -1.019 2.261 1.215", "H -0.149 -0.059 3.571", "H 0.752 1.152 3.962"], "saddle 2": ["Si -1.082 -2.294 -0.834", "Ge 0.247 -1.881 1.119", "Si 2.412 -0.482 0.825", "O 1.075 0.601 0.539", "O 1.450 2.105 0.165", "O 0.069 2.196 -2.264", "O -2.509 1.774 -1.178", "O -1.477 1.334 1.330", "H -0.210 -2.588 -2.007", "H -1.896 -1.100 -1.195", "H -2.034 -3.439 -0.718", "H -0.782 -1.541 2.245", "H 0.775 -3.298 1.541", "H 3.425 0.620 0.502", "H 2.912 -1.521 -0.136", "H 2.890 -0.847 2.198", "H 2.425 2.022 0.116", "H -0.566 1.027 1.116", "H 0.612 2.179 -1.445", "H -2.806 0.912 -1.509", "H -0.848 2.054 -1.941", "H -2.199 1.589 -0.256", "H -1.883 0.580 1.785"], "the products' complex": ["Si -2.285 -0.676 1.362", "Ge -2.157 1.409 0.188", "Si 0.099 -1.446 -2.104", "O 0.751 -0.439 -1.029", "O -0.420 1.762 -0.239", "O 1.570 -1.133 1.366", "O 3.030 0.892 -1.341", "O 1.229 1.593 2.005", "H -1.403 -0.645 2.555", "H -1.880 -1.801 0.483", "H -3.687 -0.900 1.807", "H -2.578 2.615 1.050", "H -2.971 1.400 -1.126", "H -1.310 -1.079 -2.450", "H 0.851 -1.476 -3.398", "H 0.053 -2.861 -1.618", "H 0.022 0.927 -0.596", "H 1.260 -0.929 0.430", "H 2.498 -1.390 1.271", "H 2.175 0.381 -1.250", "H 3.101 1.387 -0.511", "H 1.424 0.635 1.899", "H 0.628 1.773 1.246"], "intermediate 2": ["Si 1.012 -3.296 -0.105", "Ge 1.614 -1.023 -0.734", "Si -2.549 -0.795 0.572", "O -2.367 1.517 -0.471", "O -1.898 0.764 0.683", "O 1.121 3.493 -0.190", "O -0.150 1.678 -1.853", "O 0.593 1.572 1.709", "H 2.008 -4.118 0.660", "H 0.691 -4.139 -1.303", "H -0.229 -3.355 0.730", "H 2.061 -0.626 0.762", "H 3.099 -1.426 -1.179", "H -2.018 -1.448 1.786", "H -4.027 -0.710 0.595", "H -2.089 -1.450 -0.669", "H -0.297 1.315 1.385", "H 0.355 2.374 -1.367", "H 1.007 2.854 0.557", "H -1.518 1.584 -1.027", "H 0.344 0.841 -1.645", "H 2.079 3.564 -0.319", "H 1.160 0.830 1.423"]}, "run_times": ["search by a learned potential (OrbMol-v2) plus a model of solvation, 4 runs (11 to 23 atoms): 19 to 1,912 s each on 16 vCPUs (AMD EPYC).", "convergence of saddles, with the descents to their ends, by B3LYP-D4 in C-PCM water, in PySCF, 4 runs (23 atoms): 358 to 598 s each on 8 vCPUs (AMD EPYC).", "relaxation of the lowest candidates by B3LYP-D4 in C-PCM water, in PySCF, 4 runs (23 atoms): 249 to 339 s each on 8 vCPUs (AMD EPYC, Intel Xeon).", "vibrations by B3LYP-D4 in C-PCM water, in PySCF, 6 runs (23 atoms): 474 to 613 s each on 16 vCPUs (AMD EPYC, Intel Xeon).", "relaxation of the lowest candidates by B3LYP-D4 in C-PCM water, in PySCF, 5 runs (3 to 12 atoms): 17 to 159 s each on 4 vCPUs (AMD EPYC).", "vibrations by B3LYP-D4 in C-PCM water, in PySCF, 5 runs (3 to 12 atoms): 7 to 196 s each on 4 vCPUs (AMD EPYC).", "search by a learned potential (OrbMol-v2) plus a model of solvation, 2 runs (3 to 4 atoms): 10 to 60 s each on 4 vCPUs (AMD EPYC).", "def2-TZVPD single points in PySCF, in four functionals in SMD water, and in ωB97M-V also in C-PCM and a vacuum, 11 runs (3 to 23 atoms): 18 to 607 s each on 4 vCPUs (AMD EPYC, Intel Xeon)."]}